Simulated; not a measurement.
{"material": "Gd on 6H-SiC(0001)", "family": "contacts to silicon carbide", "design": {"semiconductor": "6H-SiC", "face": "(0001)", "contact": "Gd"}, "name": "Gd on 6H-SiC(0001)", "semiconductor": "6H-SiC", "semiconductor_face": "(0001)", "contact": "Gd", "contact_structure": "hcp", "contact_space_group": "P6_3/mmc", "spin": "none, so any magnetic order is left out", "terminating_element": null, "segregated_element": null, "method": "Periodic cells of alternating semiconductor and contact, each with two interfaces and its own orientation of the contact, which takes the strain. The learned potential PET-MAD chose each cell's endings and arrangement. Our DFT code then relaxed all but the semiconductor's middle in r²SCAN (PAW, 480 eV). A barrier joins r²SCAN's Fermi level to the bulk's HSE06 band edges through the electrostatic potential in that middle, with spin–orbit coupling in the valence edge. It is the named face's, and the interface energy is the mean of that face's and the opposite one's. The interface energy is against the bulk semiconductor and the strained contact, whose strain energy is the learned potential's, at the chemical potentials given, which are in the middle of any range that is left free, and against the pure element for any added atoms. That with no reservoir has each cell at the potentials that favour it least, of those that the two crystals allow. A relaxation has settled once its forces are under 0.12 eV/Å and the next step promises under 0.03 eV, or once they are under 0.35 eV/Å and two steps have gained under 0.03 eV.", "check_against_measurements": {"summary": "This method failed its comparison with measurements on such contacts. Against 8 published barriers of cleanly laid or reacted contacts on bare 6H-SiC, it was 0.39 eV off (root mean square), and 0.18 eV too high on average. Seven more, on oxygen-covered 3C-SiC, were 0.71 eV too low. Over all 15, the difference between two contacts was 0.51 eV off, which is worse than the 0.41 eV of predicting none, and had the right sign in only 12 of 23 pairs that differ by 0.2 eV or more. Most compounds, and interface energies, are unchecked. The calculated gaps are 0.11 to 0.14 eV under the measured ones in Hara's thesis (Kyoto University). So these values are this method's, and aren't known to be a real contact's.", "properties": {}}, "known_limit": "Where our DFT code holds a lanthanide's 4f shell in the core, it uses pslibrary's PAW files with an added f projector. That projector was set by agreement with VASP, so a repeat in VASP isn't wholly independent.", "notes": ["with one cell, the barrier is that of the arrangement found, and another search could give a different one", "on this polar face the barrier is rough, as the potential's slope in the semiconductor's middle is followed in a straight line to the face", "the 4f electrons of Gd are held in the core, as for a trivalent atom", "every interface is clean and at 0 K; the search lets the outer 3 to 4 Å of each crystal mix, which for a reactive metal can take up most or all of the contact, as that may be only 11 Å thick", "the search is short and can miss the lowest arrangement, and the barriers have no image lowering or band bending", "the k-mesh is shifted to leave out the zone's centre, so states at a band's very edge aren't sampled; a negative barrier means that the Fermi level lies in the band, and its size is rough", "VASP supplied the band edges' small steps from the k-mesh to the true extrema, and the spin–orbit shift", "the learned potential was given Y in place of Gd", "the search could add or remove outer atoms, so the element that meets the contact needn't be the one that usually ends this face"], "electron_barrier_eV": 0.98, "hole_barrier_eV": 1.92, "hse06_band_gap_eV": 2.91, "interface_energy_J_per_m2": 0.95, "interface_energy_with_no_reservoir_J_per_m2": 1.04, "values_are": "means over the cells", "cells_without_a_result": 0, "barrier_standard_error_eV": 0.27, "barrier_standard_error_is": "from the 0.27 eV by which such a contact's cells usually scatter", "chemical_potentials_against_the_elements_eV": {"Si": -0.36, "C": -0.36, "Gd": 0.0}, "cells": [{"contact_face": "(0001)", "contact_strains_percent": [-3.2, -3.2], "area_angstrom2": 32.8, "formula": "C33Gd15Si32", "electron_barrier_eV": 0.98, "hole_barrier_eV": 1.92, "interface_energy_J_per_m2": 0.95, "rough_electron_barrier_at_the_opposite_face_eV": 1.52, "depth_of_the_deepest_atom_whose_bonding_differs_from_the_bulks_angstrom": 5.1, "k_mesh": [6, 6, 1], "largest_force_eV_per_angstrom": 0.034, "relaxation_settled": true, "thickest_mixed_layer_angstrom": 0.0, "contact_atoms": 15, "contact_atoms_over_3.6_angstrom_from_the_semiconductors": 9, "structure_from_the_learned_potential": {"lattice_angstrom": [[6.153, 0.0, 0.0], [-3.077, 5.329, 0.0], [-3.452, 1.74, 34.878]], "species": ["Gd", "Gd", "Gd", "Gd", "Gd", "Gd", "C", "C", "C", "C", "Si", "Si", "Si", "Si", "C", "C", "C", "C", "Si", "Si", "Si", "Si", "C", "C", "C", "C", "Si", "Si", "Si", "Si", "C", "C", "C", "C", "Si", "Si", "Si", "Si", "C", "C", "C", "C", "Si", "Si", "Si", "Si", "C", "C", "C", "C", "Si", "Si", "Si", "Si", "C", "C", "C", "C", "Si", "Si", "Si", "Si", "Si", "C", "C", "C", "Si", "Si", "Si", "C", "C", "Gd", "Gd", "Gd", "Gd", "Gd", "Gd", "Gd", "Gd", "Gd"], "cartesian_positions_angstrom": [[-0.482, 2.718, -15.403], [2.552, 4.409, -15.399], [2.497, 0.939, -15.392], [4.583, 0.914, -12.65], [-1.566, 4.455, -12.487], [1.519, 2.675, -12.197], [1.535, 0.878, -10.447], [-0.01, 3.56, -10.447], [3.087, 3.554, -10.448], [4.614, 0.888, -10.333], [-0.02, 1.766, -9.777], [1.54, 4.462, -9.779], [3.091, 1.763, -9.777], [-1.538, 4.439, -9.729], [1.537, 4.431, -7.873], [3.067, 1.78, -7.872], [0.006, 1.781, -7.872], [-1.54, 4.44, -7.852], [6.146, 0.003, -7.24], [4.613, 2.657, -7.24], [3.081, 0.002, -7.239], [1.537, 2.664, -7.237], [-0.003, 0.0, -5.346], [4.614, 2.663, -5.346], [3.076, 0.0, -5.346], [1.537, 2.664, -5.342], [1.538, 4.44, -4.721], [3.075, 1.776, -4.721], [-1.539, 4.44, -4.723], [-0.001, 1.776, -4.721], [1.538, 4.441, -2.831], [3.077, 1.776, -2.831], [-1.538, 4.441, -2.831], [0.0, 1.776, -2.831], [0.0, 3.553, -2.204], [1.538, 0.888, -2.204], [3.077, 3.553, -2.204], [4.615, 0.888, -2.204], [0.0, 3.553, -0.317], [1.538, 0.888, -0.317], [3.077, 3.553, -0.317], [4.615, 0.888, -0.317], [0.0, 0.0, 0.314], [4.615, 2.664, 0.314], [3.077, 0.0, 0.314], [1.538, 2.664, 0.314], [0.0, 0.0, 2.206], [4.615, 2.664, 2.206], [3.077, 0.0, 2.206], [1.538, 2.664, 2.206], [0.0, 3.553, 2.831], [1.538, 0.888, 2.831], [3.077, 3.553, 2.831], [4.615, 0.888, 2.831], [-0.058, 3.555, 4.691], [1.54, 0.927, 4.749], [3.125, 3.55, 4.687], [4.618, 0.851, 4.798], [1.535, 4.343, 5.264], [3.097, 1.797, 5.382], [-1.549, 4.497, 5.391], [-0.013, 1.801, 5.379], [1.554, 3.257, 7.292], [0.034, 2.025, 7.288], [-1.585, 4.607, 7.324], [3.054, 2.02, 7.298], [-1.53, 2.842, 8.0], [0.087, 0.307, 8.162], [2.858, 0.325, 8.166], [1.48, 4.711, 8.515], [-1.308, 2.677, 9.811], [1.048, 2.504, 9.986], [4.324, 0.672, 10.674], [-1.89, 4.546, 10.821], [-0.843, 2.627, 13.567], [2.149, 0.932, 13.646], [2.104, 4.388, 13.693], [1.13, 2.645, 16.586], [-1.916, 4.415, 16.524], [4.229, 0.892, 16.545]]}, "structure_relaxed_in_r2scan": {"lattice_angstrom": [[6.153, 0.0, 0.0], [-3.077, 5.329, 0.0], [-3.434, 1.722, 34.894]], "species": ["Gd", "Gd", "Gd", "Gd", "Gd", "Gd", "C", "C", "C", "C", "Si", "Si", "Si", "Si", "C", "C", "C", "C", "Si", "Si", "Si", "Si", "C", "C", "C", "C", "Si", "Si", "Si", "Si", "C", "C", "C", "C", "Si", "Si", "Si", "Si", "C", "C", "C", "C", "Si", "Si", "Si", "Si", "C", "C", "C", "C", "Si", "Si", "Si", "Si", "C", "C", "C", "C", "Si", "Si", "Si", "Si", "Si", "C", "C", "C", "Si", "Si", "Si", "C", "C", "Gd", "Gd", "Gd", "Gd", "Gd", "Gd", "Gd", "Gd", "Gd"], "cartesian_positions_angstrom": [[-0.454, 2.705, -15.459], [2.549, 4.371, -15.446], [2.491, 0.939, -15.434], [4.618, 0.894, -12.682], [-1.545, 4.439, -12.519], [1.531, 2.669, -12.163], [1.534, 0.873, -10.445], [-0.018, 3.564, -10.443], [3.089, 3.562, -10.443], [4.612, 0.89, -10.336], [-0.025, 1.766, -9.774], [1.536, 4.468, -9.774], [3.095, 1.765, -9.775], [-1.541, 4.443, -9.73], [1.537, 4.434, -7.87], [3.067, 1.781, -7.871], [0.005, 1.782, -7.87], [-1.541, 4.442, -7.857], [6.147, 0.004, -7.241], [4.613, 2.661, -7.242], [3.079, 0.004, -7.241], [1.536, 2.666, -7.237], [-0.002, 0.001, -5.344], [4.614, 2.664, -5.345], [3.076, 0.001, -5.345], [1.537, 2.665, -5.341], [1.537, 4.441, -4.72], [3.075, 1.777, -4.72], [-1.539, 4.442, -4.722], [-0.0, 1.777, -4.72], [1.538, 4.441, -2.831], [3.077, 1.776, -2.831], [-1.538, 4.441, -2.831], [0.0, 1.776, -2.831], [0.0, 3.553, -2.204], [1.538, 0.888, -2.204], [3.077, 3.553, -2.204], [4.615, 0.888, -2.204], [0.0, 3.553, -0.317], [1.538, 0.888, -0.317], [3.077, 3.553, -0.317], [4.615, 0.888, -0.317], [0.0, 0.0, 0.314], [4.615, 2.664, 0.314], [3.077, 0.0, 0.314], [1.538, 2.664, 0.314], [0.0, 0.0, 2.206], [4.615, 2.664, 2.206], [3.077, 0.0, 2.206], [1.538, 2.664, 2.206], [0.0, 3.553, 2.831], [1.538, 0.888, 2.831], [3.077, 3.553, 2.831], [4.615, 0.888, 2.831], [-0.058, 3.556, 4.687], [1.54, 0.93, 4.744], [3.123, 3.551, 4.683], [4.615, 0.858, 4.79], [1.535, 4.35, 5.254], [3.094, 1.8, 5.387], [-1.552, 4.497, 5.386], [-0.015, 1.801, 5.376], [1.542, 3.264, 7.295], [0.023, 2.019, 7.269], [-1.592, 4.61, 7.313], [3.048, 2.021, 7.306], [-1.523, 2.846, 7.983], [0.08, 0.317, 8.183], [2.84, 0.32, 8.193], [1.477, 4.704, 8.518], [-1.254, 2.689, 9.799], [1.133, 2.486, 9.99], [4.367, 0.656, 10.658], [-1.869, 4.585, 10.784], [-0.807, 2.608, 13.614], [2.168, 0.923, 13.74], [2.111, 4.368, 13.729], [1.136, 2.604, 16.61], [-1.897, 4.369, 16.494], [4.25, 0.86, 16.547]]}}], "notes_on_the_results": {"notes": ["the search could add or remove atoms at the chemical potentials given, as if from a reservoir, and the interface energy includes what that gained; had the two crystals been their only source, with pure elements left over, the same cells would give 1.04 J/m², or less if those elements reacted in turn"]}, "run_times": ["structure search with the learned potential PET-MAD (80 atoms): 347 s on 16 vCPUs (AMD EPYC).", "r²SCAN relaxation in our DFT code (80 atoms): 261 s on 16 vCPUs (AMD EPYC).", "r²SCAN single point in our DFT code (80 atoms): 206 s on 16 vCPUs (Intel Xeon)."]}